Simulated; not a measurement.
{"formula": "Y3BiO3", "space_group": "C2/m", "property": "point defect", "of": {"defect": "N on O's site", "site": ["O", "4i", 0.3374, 0, 0.9857]}, "method": {"name": "HSE06 supercell at one k-point, with the atoms held where r²SCAN left them after a search in PBEsol, and corrected for its size", "program": "VASP 6.6.1, with our DFT code for the band gap and the permittivities, and pydefect 0.10.1 for the correction"}, "notes": ["Only the nearest neighbours are listed, so longer bonds may be left out."], "caution": "Some of these results are doubtful; see the notes after them.", "structure": {"cell": {"a": 13.114, "b": 3.897, "c": 11.737, "beta": 118.43}, "sites": [["Y", "4i", 0.1221, 0, 0.4403], ["Y", "4i", 0.1291, 0, 0.9038], ["Y", "4i", 0.3459, 0, 0.795], ["Bi", "4i", 0.3815, 0, 0.3197], ["O", "4i", 0.0623, 0, 0.1911], ["O", "4i", 0.3108, 0, 0.5922], ["O", "4i", 0.3374, 0, 0.9857]], "relaxed_in": "r²SCAN", "starting_structure": "a guess, made by putting other elements into another crystal's structure, and relaxing or resizing it with learned potentials"}, "values": {"host_band_gap_eV": 0.71, "stable_charges": [0, -1], "further_charges_may_be_stable": true, "transition_levels": [{"charges": "0/-1", "above_valence_band_eV": null, "below_conduction_band_eV": null}]}, "ground_state": {"method": "r²SCAN", "program": "our DFT code", "energy_above_hull_meV_per_atom": 36, "magnetic_order": "none"}, "notes_on_the_results": {"notes": ["Charges from +1 to −1 were calculated, in a supercell of 70 atoms whose images lie 11.7 Å apart. There, at one mean-value k-point, away from Γ, VASP relaxed ten defect structures with PBEsol, and then, with r²SCAN, the best at each charge that the defect held. A relaxation stops, often at its first step in the second functional, once it is predicted to gain under 4 meV more in the first or 8 meV in the second, and that gain is counted. One that runs out of steps may have up to 50 meV left. The size correction (after Kumagai and Oba) uses a static permittivity of 21 to 29 by axis. Of three sites it is on the one that is lowest at a charge of −1, by 0.06 and 0.45 eV in PBEsol. Its other charges were started only there, and on another site its levels may differ.", "VASP then ran HSE06 on two of the defect's structures and on the perfect cell, with the atoms held. Those are the states that were stable in r²SCAN or might become so, and the hybrid hasn't tested any other charge. The valence-band top is the perfect cell's highest level, moved by r²SCAN's step from its k-point to the true top, and the gap of 0.7 eV is HSE06's by our DFT code. These values leave out spin–orbit coupling, which hardly changes the ground state's gap.", "As the Fermi level rises through the gap, the defect's charge goes from 0 to −1. (0/−1) isn't settled: at a charge of 0, not every starting structure settled in the search for a distortion that traps its hole. It isn't known whether the defect can turn positive.", "Counting from the valence-band top, the study from r²SCAN's energies, in the same gap, has (0/−1) not settled.", "At a charge of −1, it has 4 Y at 2.23 to 2.37 Å, where O had 4 Y at 2.26 to 2.43 Å.", "In HSE06 some of the charge is in a band at a charge of 0, so that state is left out.", "These further numbers aren't settled. A state at a charge of 0 isn't counted, since some of the charge is in a band. If it is counted, then by HSE06's own states, at 0 and −1, (0/−1) lies 0.09 eV above the valence-band top. The energy of so spread a hole depends on the cell. At its one k-point, the perfect crystal's highest filled level lies 0.13 eV below the valence-band top, and the hole gains up to 0.10 eV by exchange with itself.", "The remaining notes are on the crystal's structure and ground state.", "In r²SCAN, a gap as narrow as this crystal's is often half the real one, or less."], "on_the_method": {"known_error": "Only two deep acceptors' levels were checked, which were 0.06 and 0.13 eV deeper than measured."}}, "run_times": {"this_property": ["Our DFT code, r²SCAN single point (14 atoms, 36 k-points): 9 s on 4 vCPUs (AMD EPYC).", "Our DFT code, HSE06 single point with band energies, 2 runs (14 atoms, 81 k-points): 3.1 min (bands at 3 k-points) and 4.1 min (bands at 1 k-point) on 16 vCPUs (AMD EPYC).", "Our DFT code, r²SCAN single point with band energies (14 atoms, 100 k-points, bands at 4 k-points): 19 s on 4 vCPUs (AMD EPYC).", "Our DFT code, r²SCAN DFPT Γ-point phonons, permittivity and Born charges with their ground state (14 atoms, 108 k-points, 192-point k-mesh for the density and further k-points of its own for the field's response): 4.4 min on 16 vCPUs (AMD EPYC).", "pydefect, finite-size charge corrections, 10 runs: 2 to 3 s each on 4 vCPUs, summing to 23 s.", "Its runs, timed or not, include those on the perfect crystal, and the semilocal search for the defect's structures."]}}